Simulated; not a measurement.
{"formula": "TiPt", "space_group": "P2_1/m", "property": "orbital make-up of the electronic states", "method": {"name": "r²SCAN, with Löwdin's projections of the states", "program": "our DFT code", "known_error": "In our tests on 61 crystals, our DFT code and VASP agreed within 0.05 eV on a centre and 1 point on a share nine times in ten, but another choice of orbitals often changes a share by 10 to 60% of itself, and typically moves a centre by 0.1 eV, or by 0.3 for an early metal's d and 0.7 for a metal's p."}, "notes": ["Our DFT code projects the states on free atoms' orbitals, made orthogonal by Löwdin's method, and our own script averages over energy, so counts and shares are approximate.", "A shell's centre is the mean energy of the middle 80% of its filled states, over all its element's atoms, and its marks are the means around their 10% and 90% points. Its count includes its share of the bonds, so a formally empty shell has one too.", "Energies are from the Fermi level, and states are counted down to −12 eV, or −17 for Ti 3d. A shell may have gaps between its marks, so its centre is a mean and needn't be a level. Weight in a distant band can pull a mark far out, and the centre too.", "Densities of states are of both spins, and are converged to about 5%, except beside narrow peaks and in dips. Those at the Fermi level are averaged over about 0.1 eV, so beside a steep edge they take in its tail.", "The rest of the states lies in shells that aren't named, such as most elements' outer s, or in no orbital, as between the atoms. Most metals' empty p shells aren't projected on, so their neighbours' counts and shares take in part of that weight.", "These states are calculated without spin–orbit coupling, which would split Pt 5d."], "caution": "The crystal's structure or ground state is in some doubt; see the notes after the results.", "structure": {"cell": {"a": 2.79, "b": 4.567, "c": 4.888, "beta": 94.6}, "sites": [["Ti", "2e", 0.0653, 0.25, 0.3051], ["Pt", "2e", 0.4783, 0.25, 0.8161]], "relaxed_in": "r²SCAN", "starting_structure": "a calculated one from the Alexandria database"}, "values": {"filled_shells": {"Ti 3d": {"electrons_per_atom": 2.9, "centre_eV": -2.24, "lower_mark_eV": -5.5, "upper_mark_eV": -0.3}, "Pt 5d": {"electrons_per_atom": 8.9, "centre_eV": -4.17, "lower_mark_eV": -5.8, "upper_mark_eV": -2.3}}, "states_at_the_fermi_level_per_eV_per_atom": 0.62, "mean_states_per_eV_per_atom_in_ranges_from_the_fermi_level": {"−1.5 to 0 eV": 0.71, "−0.3 to 0 eV": 0.75, "0 to 0.3 eV": 0.58, "0 to 1.5 eV": 1.07}, "shares_at_the_fermi_level_percent": {"Ti 3d": 69, "Pt 5d": 15, "the rest": 16}, "states_at_the_fermi_level_per_eV_per_atom_of_its_element": {"Ti 3d": 0.86, "Pt 5d": 0.18}}, "ground_state": {"method": "r²SCAN", "program": "our DFT code", "energy_above_hull_meV_per_atom": 0, "magnetic_order": "antiferromagnetic", "kind_of_order_is_decided_in_this_method": false}, "notes_on_the_results": {"notes": ["Within 1.5 eV of the Fermi level the density of states, per eV and atom and averaged over about 0.1 eV, is highest (1.41) at +1.10 eV. Within 1.5 eV of the Fermi level it is lowest (0.34) at the lower end of that range.", "The remaining notes are on the crystal's structure and ground state.", "The magnetic order is undecided, since the lowest states are too close to rank with confidence. DFT often gives a metal weak moments that the real one lacks, so this one's may not be real."]}, "run_times": {"this_property": ["Our DFT code, r²SCAN single point with density of states (8 atoms, 416 k-points, 2,520-point k-mesh for the density of states, spin-polarised): 71 s on 16 vCPUs (Intel Xeon)."]}}